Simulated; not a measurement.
{"formula": "ScNi4Ir", "space_group": "F-43m", "property": "magnetocrystalline anisotropy and orbital moments", "method": {"name": "r²SCAN with spin–orbit coupling, by second variation with a local stand-in for r²SCAN's exchange–correlation kernel in the spins' response", "program": "dft", "known_error": "We haven't tested its orbital moments against measurements."}, "notes": ["Orbital moments are means over a site's atoms, within atomic spheres, in second variation, and positive where parallel to the atom's spin.", "The finest k-mesh has 512 points, with 53 empty bands and a smearing of 0.1 eV.", "The remaining notes are on the crystal's structure and ground state.", "r²SCAN can give a metal moments that are too large, or that the real one lacks, and can choose the wrong order."], "values": {"anisotropy_constant_MJ_per_m3": null, "spin_magnetisation_T": 0.37, "orbital_moments_μB": {"spins along a": {"Sc": -0.003, "Ni": 0.016, "Ir": 0.129}}}, "structure": {"cell": {"a": 6.682}, "sites": [["Sc", "4a", 0, 0, 0], ["Ni", "16e", 0.6239, 0.6239, 0.6239], ["Ir", "4c", 0.25, 0.25, 0.25]], "relaxed_in": "r²SCAN", "starting_structure": "a calculated one from the Alexandria database"}, "ground_state": {"method": "r²SCAN", "program": "dft", "energy_above_hull_meV_per_atom": 65, "magnetic_order": "ferromagnetic"}, "notes_on_the_results": {"notes": ["Spin–orbit coupling is added to the collinear state by second variation. In r²SCAN the spin moments within atomic spheres are Sc −0.14, Ni 0.61, Ir 0.46 μB.", "The crystal and its order are cubic, so to second order in the coupling no direction is favoured. The fourth-order constant that is left isn't calculated. In a metal it is usually some hundredths of a MJ/m³, but can be much more where an atom has a large orbital moment."]}, "run_times": {"this_property": ["r²SCAN single point with force-theorem magnetic anisotropy (6 atoms, 8×8×8 k-mesh, spin-polarised): 53 s on 4 vCPUs (AMD EPYC)."]}}